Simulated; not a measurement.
{"formula": "ZnCr2Se4", "space_group": "Fd-3m", "property": "Bader charges", "method": {"name": "r²SCAN, with Bader's analysis of the density", "program": "our DFT code", "known_error": "In our tests on over 100 crystals, our DFT code's and VASP's mean charges of an element differed by 0.01 e in the median, and by about 0.3 e at most, in perchlorates, where our DFT code's match a calculation with all the electrons."}, "notes": ["A Bader charge is not an oxidation state: in a salt it's usually smaller, and in an alloy it also counts how the atoms share the space.", "Our own script averages the atoms' charges, and gives any maximum of the density on a bond between two like atoms of a non-metal or metalloid to those atoms.", "The remaining notes are on the crystal's structure and ground state.", "r²SCAN can choose the wrong magnetic order, or give one to a crystal that really has none."], "caution": "The crystal's structure or ground state is in some doubt; see the notes after the results.", "values": {"mean_charges_e": {"Zn": 0.85, "Cr": 1.29, "Se": -0.85}, "mean_basin_volumes_Å3": {"Zn": 15.0, "Cr": 10.6, "Se": 27.5}}, "structure": {"origin_choice": 2, "cell": {"a": 10.536}, "sites": [["Zn", "8a", 0.125, 0.125, 0.125], ["Cr", "16d", 0.5, 0.5, 0.5], ["Se", "32e", 0.2594, 0.2594, 0.2594]], "relaxed_in": "r²SCAN", "starting_structure": "a calculated one from the Materials Project"}, "ground_state": {"method": "r²SCAN", "program": "our DFT code", "energy_above_hull_meV_per_atom": 0, "magnetic_order": "ferromagnetic"}, "notes_on_the_results": {"notes": ["The remaining notes are on the crystal's structure and ground state.", "The gap depends on the magnetic order: on the k-points of the final runs in r²SCAN, an order with opposed spins at +9.0 meV per Cr has a gap about 0.4 eV wider than the given order's.", "Without a U, the gap in r²SCAN of a compound with moments on an open d shell can be several times too narrow."]}, "run_times": {"this_property": ["Our DFT code, r²SCAN single point with Bader charges (14 atoms, 128 k-points, spin-polarised): 50 s on 4 vCPUs (AMD EPYC)."]}}